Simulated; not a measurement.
{"formula": "C8H9ClN4O", "space_group": "P-1", "property": "band gap", "method": {"name": "HSE06, without phonons or spin–orbit coupling, but for the values that name the coupling", "program": "dft", "known_error": "In our tests on crystals of molecules or rare-gas atoms, HSE06's gap was 2 to 4.6 eV narrower than our G₀W₀'s and 3.8 narrower than one measured band gap, though 0.3 above one edge of absorption."}, "notes": ["Coordinates of k are in the reciprocal axes of the conventional cell."], "values": {"band_gap_eV": 4.34, "gap_type": "direct", "valence_top_at": "zone-boundary point k = (0.5, 0.5, 0.5)", "conduction_bottom_at": "zone-boundary point k = (0.5, 0.5, 0.5)", "least_direct_gap_eV": 4.34, "band_gap_with_spin_orbit_eV": 4.34}, "structure": {"cell": {"a": 6.623, "b": 8.138, "c": 9.412, "alpha": 64.15, "beta": 84.61, "gamma": 73}, "sites": [["C", "2i", 0.0273, 0.1664, 0.0855], ["C", "2i", 0.0569, 0.361, 0.2011], ["C", "2i", 0.0694, 0.7256, 0.8326], ["C", "2i", 0.1824, 0.5268, 0.2758], ["C", "2i", 0.2372, 0.1499, 0.0412], ["C", "2i", 0.2678, 0.3451, 0.1611], ["C", "2i", 0.3236, 0.7105, 0.3634], ["C", "2i", 0.3619, 0.2378, 0.079], ["H", "2i", 0.0145, 0.7082, 0.3725], ["H", "2i", 0.0641, 0.9068, 0.943], ["H", "2i", 0.1253, 0.8734, 0.4579], ["H", "2i", 0.2319, 0.7122, 0.798], ["H", "2i", 0.3043, 0.0678, 0.9745], ["H", "2i", 0.3874, 0.8828, 0.447], ["H", "2i", 0.3729, 0.287, 0.6714], ["H", "2i", 0.4605, 0.429, 0.7406], ["H", "2i", 0.4756, 0.7742, 0.9553], ["O", "2i", 0.002, 0.4801, 0.2756], ["N", "2i", 0.165, 0.6465, 0.3441], ["N", "2i", 0.2783, 0.8225, 0.437], ["N", "2i", 0.3439, 0.4544, 0.2113], ["N", "2i", 0.4859, 0.3413, 0.6863], ["Cl", "2i", 0.2485, 0.1156, 0.5935]], "relaxed_in": "r²SCAN+rVV10", "starting_structure": "a measured one from the Crystallography Open Database"}, "ground_state": {"method": "r²SCAN+rVV10", "program": "dft", "energy_above_hull_meV_per_atom": 168, "band_gap_eV": 3.6, "magnetic_order": "none"}, "notes_on_the_results": {"notes": ["Spin–orbit coupling doesn't change the gap in r²SCAN on this structure, and so is taken not to change HSE06's."]}, "run_times": {"this_property": ["HSE06 single point with band energies (46 atoms, 18 k-points, bands at 7 k-points): 24 s on 16 vCPUs (AMD EPYC).", "r²SCAN single point, 2 runs (46 atoms): 7 s (36 k-points) and 14 s (100 k-points) on 16 vCPUs (AMD EPYC).", "r²SCAN single point with band energies, 3 runs (46 atoms, 36 k-points): from 13 s (bands at 39 k-points) to 18 s (bands at 118 k-points) on 16 vCPUs (AMD EPYC), summing to 45 s.", "r²SCAN+SOC single point with band energies (46 atoms, 36 k-points, with a search for the band edges over many further k-points): 21 s on 16 vCPUs (AMD EPYC).", "Together these used 30 vCPU-minutes.", "Of these, the runs added for a study of the band edges with spin–orbit coupling (methods run: r²SCAN, r²SCAN+SOC) used 23 vCPU-minutes.", "A calculation may also rest on runs that weren't added for it."]}}